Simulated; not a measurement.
{"formula": "Sc4Ag3In2", "space_group": "C2/m", "property": "relaxed structure and formation energy", "method": {"name": "r²SCAN", "program": "dft", "known_error": "On alloys and other crystals with few anions or none in our tests, it missed measured formation enthalpies by 0.05 eV per atom and volumes by 1.5% on average. Its competing phases and elements may have used any of our builds. Put on one zero, their energies agreed within 0.13 meV per atom in nine of ten, but about one magnetic run in fifty ended in another state."}, "notes": ["The hull is built from a list of measured and predicted phases of these elements, in the same method. Most of those were relaxed by a learned potential and then loosely by DFT, which in a few left the potential's cell as it was.", "In our tests the cohesive energies of 22 transition metals missed by 0.4 eV per atom on average, and a compound carries its elements' errors in proportion.", "The states at the Fermi level are averaged over about 0.1 eV.", "A label such as Sc1 counts that element's sites, in the structure's order.", "The formation energy is relative to hcp Sc (ferromagnetic in r²SCAN, unlike the real metal; the moments lower that metal by about 40 meV per Sc atom), fcc Ag and tetragonal In.", "Our list of phases has no other structure of this formula, so none was compared."], "structure": {"cell": {"a": 9.643, "b": 4.554, "c": 8.974, "beta": 110.38}, "sites": [["Sc", "4i", 0.0336, 0, 0.3419], ["Sc", "4i", 0.3445, 0, 0.1131], ["Ag", "2a", 0, 0, 0], ["Ag", "4i", 0.3495, 0, 0.4416], ["In", "4i", 0.3047, 0, 0.7552]], "relaxed_in": "r²SCAN", "before_relaxation": {"source": "a calculated one from the Alexandria database", "space_group": "C2/m", "cell": {"a": 9.671, "b": 4.558, "c": 9.051, "beta": 109.93}, "sites": [["Sc", "4i", 0.029, 0, 0.3397], ["Sc", "4i", 0.343, 0, 0.1115], ["Ag", "2a", 0, 0, 0], ["Ag", "4i", 0.3479, 0, 0.4421], ["In", "4i", 0.3075, 0, 0.758]]}}, "values": {"formation_energy_eV_per_atom": -0.331, "energy_above_hull_meV_per_atom": 80, "cohesive_energy_eV_per_atom": 3.61, "band_gap_eV": 0.0, "states_at_fermi_level_per_eV_per_atom": 0.57, "unenhanced_sommerfeld_coefficient_mJ_per_K2_per_mol_of_atoms": 1.34, "density_g_per_cm3": 6.59, "volume_Å3_per_atom": 20.52, "magnetic_order": "none", "dimensions_of_bonding": 3, "is_polar": false, "nearest_neighbours_Å": {"Ag–Ag": 2.72, "Sc–Ag": 2.86, "Ag–In": 2.95}, "neighbours": {"Sc1": "6 Ag at 2.86 to 3.20 Å, 3 In (2 at 3.05 and 1 at 3.07 Å) and 3 Sc (1 at 3.12 and 2 at 3.18 Å) [cuboctahedron]", "Sc2": "4 Ag (1 at 2.93, 2 at 3.09 and 1 at 3.12 Å), 4 In (1 at 3.10, 2 at 3.14 and 1 at 3.17 Å) and 4 Sc (2 at 3.17 and 2 at 3.18 Å) [cuboctahedron]", "Ag1": "8 Sc (2 at 2.97, 4 at 3.09 and 2 at 3.12 Å) and 4 In at 3.27 Å [cuboctahedron]", "Ag2": "3 Ag (1 at 2.72 and 2 at 3.37 Å), 6 Sc at 2.86 to 3.20 Å and 3 In (2 at 2.95 and 1 at 2.99 Å) [cuboctahedron]", "In": "5 Ag (2 at 2.95, 1 at 2.99 and 2 at 3.27 Å) and 7 Sc at 3.05 to 3.17 Å"}, "lowest_mixture_of_other_formulas": [{"formula": "ScAg2", "space_group": "I4/mmm", "share_of_atoms": 0.5, "formation_energy_eV_per_atom": -0.292, "structure_is_from": "the Materials Project"}, {"formula": "ScIn", "space_group": "P4/mmm", "share_of_atoms": 0.333, "formation_energy_eV_per_atom": -0.556, "structure_is_from": "the Materials Project"}, {"formula": "Sc2In", "space_group": "P6_3/mmc", "share_of_atoms": 0.167, "formation_energy_eV_per_atom": -0.477, "structure_is_from": "the Materials Project"}], "energy_above_that_mixture_meV_per_atom": 80}, "notes_on_the_results": {"notes": ["DFT reaches this structure both by itself and after a learned potential has taken the relaxation's first steps. No distortion of lower symmetry was looked for, except any that an order of spins or orbitals brings, so the crystal may be unstable against one.", "No lower state came from starting with parallel or opposed spins."]}, "run_times": {"relaxation_and_ground_state": ["The learned potential PET-MAD, first guess at the structure, which DFT may not use (9 atoms): 14 s on 4 vCPUs (AMD EPYC).", "r²SCAN single point, 6 runs (9 atoms): from 14 s (240 k-points, light settings) to 32 s (64 k-points, spin-polarised) on 4 vCPUs (Intel Xeon), summing to 2.1 min.", "r²SCAN single point, 9 runs: from 11 s (9 atoms, 540 k-points) to 31 s (18 atoms, 150 k-points, spin-polarised, light settings) on 16 vCPUs (AMD EPYC), summing to 2.7 min.", "r²SCAN relaxation, 4 runs (9 atoms): from 9 s (192 k-points, 4 steps) to 2.7 min (240 k-points, spin-polarised, 11 steps) on 16 vCPUs, summing to 4.7 min.", "r²SCAN single point with band energies (9 atoms, 240 k-points, bands at 341 k-points): 17 s on 16 vCPUs (AMD EPYC).", "Together these used 2.2 vCPU-hours."]}}